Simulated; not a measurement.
{"formula": "Ac2MgMnS5", "space_group": "Cmc2_1", "property": "relaxed structure and formation energy", "method": {"name": "r²SCAN", "program": "dft", "known_error": "On compounds other than oxides and halides in our tests, it missed measured formation enthalpies by 0.06 eV per atom and volumes by 1.6% on average."}, "notes": ["A learned potential took the relaxation's first steps, and DFT finished it. No distortion of lower symmetry was looked for, except any that an order of spins or orbitals brings, so the crystal may be unstable against one.", "The values with spin–orbit coupling rest on a further run, with no atom moved and the spins started along c. All the others leave it out.", "The hull is built from a list of measured and predicted phases of these elements, in the same method. Most of those were relaxed by a learned potential and then loosely by DFT, which in a few left the potential's cell as it was.", "In our tests the cohesive energies of 22 transition metals missed by 0.4 eV per atom on average, and a compound carries its elements' errors in proportion.", "A label such as Ac1 counts that element's sites, in the structure's order.", "Our list of phases has no other structure of this formula, so none was compared.", "Actinium has no stable isotope, so this crystal is radioactive.", "Its gap is called direct or indirect in the zone of the magnetic cell, which is twice as large as the crystal's primitive cell and folds its bands.", "r²SCAN can choose the wrong magnetic order, or give one to a crystal that really has none."], "caution": "Some of these results are doubtful; see the notes after them.", "values": {"formation_energy_eV_per_atom": -2.029, "energy_above_hull_meV_per_atom": 2, "cohesive_energy_eV_per_atom": 5.0, "band_gap_eV": 1.59, "gap_is_direct": false, "least_direct_gap_eV": 1.69, "density_g_per_cm3": 5.5, "volume_Å3_per_atom": 23.25, "magnetic_order": "antiferromagnetic", "kind_of_order_is_decided_in_this_method": true, "net_moment_μB_per_formula_unit": 0.0, "formation_energy_with_spin_orbit_eV_per_atom": -2.025, "band_gap_with_spin_orbit_eV": 1.59, "dimensions_of_bonding": 3, "is_polar": true, "nearest_neighbours_Å": {"Mn–S": 2.36, "Mg–S": 2.53, "Ac–S": 3.0}, "neighbours": {"Mg": "6 S (1 at 2.53, 3 at 2.68 and 2 at 2.74 Å) [MgS₆ octahedron, angles 81 to 100°]", "Mn": "4 S (2 at 2.36, 1 at 2.38 and 1 at 2.49 Å) [MnS₄, with angles of 89, 105, 114 and 122°]", "Ac1 and Ac2": "8 S at 3.00 to 3.30 Å", "S1": "2 Mn at 2.36 Å (122° apart), 1 Mg at 2.68 Å and 2 Ac at 3.27 and 3.30 Å", "S2": "2 Mg at 2.68 Å (100° apart) and 3 Ac (1 at 3.00 and 2 at 3.01 Å)", "S3": "1 Mn at 2.49 Å, 2 Mg at 2.74 Å and 3 Ac (1 at 3.14 and 2 at 3.18 Å)", "S4": "1 Mg at 2.53 Å and 4 Ac (2 at 3.08 and 2 at 3.13 Å)", "S5": "1 Mn at 2.38 Å and 4 Ac (2 at 3.04 and 2 at 3.06 Å)"}, "shortest_distances_of_other_pairs_Å": {"Mg–Mn": 3.32, "Mg–Ac": 3.69, "Mn–Ac": 3.93}, "lowest_mixture_of_other_formulas": [{"formula": "Ac2S3", "space_group": "Pnma", "share_of_atoms": 0.556, "formation_energy_eV_per_atom": -2.536, "structure_is_by_analogy": true}, {"formula": "MgS", "space_group": "Fm-3m", "share_of_atoms": 0.222, "formation_energy_eV_per_atom": -1.677, "structure_is_from": "the Materials Project"}, {"formula": "MnS", "space_group": "F-43m", "share_of_atoms": 0.222, "formation_energy_eV_per_atom": -1.12, "structure_is_from": "the Materials Project"}], "energy_above_that_mixture_meV_per_atom": 2}, "structure": {"cell": {"a": 4.116, "b": 17.062, "c": 11.919}, "sites": [["Mg", "4a", 0, 0.2056, 0], ["Mn", "4a", 0, 0.4416, 0.4439], ["Ac", "4a", 0, 0.1154, 0.6753], ["Ac", "4a", 0, 0.1321, 0.291], ["S", "4a", 0, 0.0513, 0.0394], ["S", "4a", 0, 0.29, 0.6446], ["S", "4a", 0, 0.3113, 0.3501], ["S", "4a", 0, 0.3537, 0.9881], ["S", "4a", 0, 0.4976, 0.7638]], "relaxed_in": "r²SCAN", "before_relaxation": {"source": "a calculated one from the Alexandria database", "space_group": "Cmc2_1", "cell": {"a": 4.123, "b": 17.066, "c": 11.896}, "sites": [["Mg", "4a", 0, 0.2053, 0], ["Mn", "4a", 0, 0.4409, 0.4419], ["Ac", "4a", 0, 0.1151, 0.6746], ["Ac", "4a", 0, 0.1321, 0.2908], ["S", "4a", 0, 0.0512, 0.0406], ["S", "4a", 0, 0.2898, 0.6451], ["S", "4a", 0, 0.3115, 0.3487], ["S", "4a", 0, 0.3539, 0.9875], ["S", "4a", 0, 0.4975, 0.7633]]}}, "notes_on_the_results": {"notes": ["Through its 6 S, Mg shares a face with 1 Ac, edges with 2 Mg, 2 Mn and 5 Ac, and corners with 5 Ac. Through its 4 S, Mn shares edges with 2 Mg and 2 Ac, and corners with 2 Mn (Mn–S–Mn 122°) and 7 Ac. Through its 8 S, Ac1 shares faces with 3 Ac, edges with 3 Mg, 2 Mn and 3 Ac, and corners with 3 Mg, 2 Mn and 4 Ac. Through its 8 S, Ac2 shares faces with 1 Mg and 3 Ac, edges with 2 Mg and 3 Ac, and corners with 2 Mg, 5 Mn and 4 Ac.", "The formation energy is relative to hcp Mg, antiferromagnetic δ-Mn (lower in r²SCAN than its usual form), fcc Ac and orthorhombic S₈.", "The MnS in the mixture lies 45 meV per atom below its usual form, which is in space group Fm-3m (COD 9008675).", "The relaxed crystal is itself among the listed phases, one from Alexandria.", "Without a U, the gap in r²SCAN of a compound with moments on an open d shell can be several times too narrow."]}, "run_times": {"relaxation_and_ground_state": ["The learned potential PET-OMat, first guess at the structure, which DFT may not use (18 atoms): 10 s on 4 vCPUs (AMD EPYC).", "r²SCAN single point, 5 runs (18 atoms, spin-polarised): from 77 s (24 k-points, light settings) to 3.1 min (48 k-points, light settings) on 4 vCPUs (Intel Xeon), summing to 11 min.", "r²SCAN single point, 9 runs (spin-polarised): from 32 s (36 atoms, 12 k-points, light settings) to 2.6 min (36 atoms, 60 k-points) on 16 vCPUs (Intel Xeon), summing to 8.9 min.", "r²SCAN relaxation, 2 runs (spin-polarised): 3.1 min (36 atoms, 12 k-points, 7 steps) and 3.9 min (18 atoms, 81 k-points, 6 steps) on 16 vCPUs (Intel Xeon).", "r²SCAN single point with band energies, 3 runs (36 atoms, spin-polarised): from 2.3 min (8 k-points, bands at 14 k-points) to 12 min (60 k-points, bands at 62 k-points) on 16 vCPUs (Intel Xeon), summing to 24 min.", "r²SCAN+SOC single point with band energies (36 atoms, 8 k-points, bands at 14 k-points): 23 min on 16 vCPUs (Intel Xeon).", "Together these used 18 vCPU-hours."]}}